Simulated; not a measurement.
{"formula": "Sr4GeSi", "space_group": "R-3m", "property": "band gap under pressure", "method": {"name": "r²SCAN, from cells of slightly less and more volume with the shape and atoms relaxed, at 0 K", "program": "dft", "known_error": "In our tests of r²SCAN on nine mostly stiff crystals without moments, the gap's dE/d ln V was on average 1.0 eV from the measured one and its dE/dP 7 meV per GPa, though a soft crystal's error per GPa can be many times that."}, "values": {"gap_slope_with_pressure_meV_per_GPa": -43.8, "gap_slope_with_log_volume_eV": 1.33, "least_direct_gap_slope_with_log_volume_eV": 1.33, "hydrostatic_bulk_modulus_GPa": 30.5}, "structure": {"cell": {"a": 5.401, "c": 26.456}, "sites": [["Sr", "6c", 0, 0, 0.1251], ["Sr", "6c", 0, 0, 0.3751], ["Ge", "3a", 0, 0, 0], ["Si", "3b", 0, 0, 0.5]], "relaxed_in": "r²SCAN", "starting_structure": "a guess, made by putting other elements into another crystal's structure, and relaxing or resizing it with learned potentials"}, "ground_state": {"method": "r²SCAN", "program": "dft", "energy_above_hull_meV_per_atom": 7, "band_gap_eV": 0.54, "magnetic_order": "none"}, "notes_on_the_results": {"notes": ["With 2% less and more volume (steps of 0.02 in ln V), and the shape and atoms relaxed, the pressure changes by +0.63 and −0.59 GPa, which is a bulk modulus of 30.5 GPa. Each 1% of volume changes a by 0.33% and c by 0.33%.", "The r²SCAN gap changes by −27 meV when squeezed and by +26 meV when stretched, so dE/d ln V is 1.33 eV and dE/dP is −43.8 meV per GPa.", "The gap stays direct, so the least direct gap has nearly the same slope.", "The remaining notes are on the crystal's structure and ground state.", "At its size, the gap in r²SCAN is typically 20 to 40% too narrow, by our tests, and can be under half the real one."]}, "run_times": {"this_property": ["r²SCAN relaxation in a fixed cell, 5 runs (6 atoms, 196 k-points): from 10 s to 13 s (both of those: 2 steps) on 4 vCPUs (AMD EPYC), summing to 56 s.", "r²SCAN single point with band energies, 3 runs (6 atoms, 108 k-points, bands at 27 k-points): 8 s each on 4 vCPUs (AMD EPYC), summing to 24 s.", "Together these used 5.3 vCPU-minutes."]}}